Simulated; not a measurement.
{"formula": "Ir5Ga2Si", "space_group": "Pbam", "property": "Bader charges", "method": {"name": "r²SCAN, with Bader's analysis of the density", "program": "our DFT code", "known_error": "In our tests on over 100 crystals, our DFT code's and VASP's mean charges of an element differed by 0.01 e in the median, and by about 0.3 e at most, in perchlorates, where our DFT code's match a calculation with all the electrons."}, "notes": ["Sites are numbered by element in the order of the structure's list, and are given only where an element's atoms differ by 0.05 e or more.", "A Bader charge is not an oxidation state: in a salt it's usually smaller, and in an alloy it also counts how the atoms share the space.", "Our own script averages the atoms' charges, and gives any maximum of the density on a bond between two like atoms of a non-metal or metalloid to those atoms.", "Electrons between the atoms, as in an electride, count as an atom's unless the density has a maximum there.", "The values leave out spin–orbit coupling."], "values": {"mean_charges_e": {"Ir": -0.7, "Ga": 0.95, "Si": 1.59}, "charges_of_unlike_sites_e": {"Ir1": -0.61, "Ir2": -0.64, "Ir3": -0.79}, "mean_basin_volumes_Å3": {"Ir": 16.9, "Ga": 9.3, "Si": 7.3}}, "structure": {"cell": {"a": 5.287, "b": 10.19, "c": 4.093}, "sites": [["Ir", "2a", 0, 0, 0], ["Ir", "4g", 0.137, 0.2766, 0], ["Ir", "4h", 0.1633, 0.6069, 0.5], ["Ga", "4h", 0.1359, 0.8608, 0.5], ["Si", "2c", 0, 0.5, 0]], "relaxed_in": "r²SCAN", "starting_structure": "a calculated one from the Alexandria database"}, "ground_state": {"method": "r²SCAN", "program": "our DFT code", "energy_above_hull_meV_per_atom": 12, "magnetic_order": "none"}, "run_times": {"this_property": ["Our DFT code, r²SCAN single point with Bader charges (16 atoms, 400 k-points): 22 s on 16 vCPUs (AMD EPYC)."]}}